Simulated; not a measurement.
{"material": "amorphous Al₄₉Y₃₆Si₁₅ oxide", "family": "silicate glasses and oxynitrides", "design": {"base": "Al", "second": "Si", "second_percent": 15, "third": "Y", "third_percent": 36, "fourth": null, "fourth_percent": 0, "nitrogen": 0}, "nominal_atomic_percent": {"Al": 19.03, "O": 61.17, "Si": 5.83, "Y": 13.98}, "method": "One cell of this glass, which learned potentials quenched from the melt and DFT then relaxed. One cell's values scatter about the glass's. Springs kept the hot anions from pairing. So fast a quench leaves more disorder than a real glass has, and the composition may really crystallise or unmix. VASP then calculated the cells in r²SCAN+rVV10 at one k-point, without spin. A cell counts as relaxed if no force is over 0.15 eV/Å. A learned potential proposes how the ions follow a strain or a field, and directions in which it slides are pinned. That can leave one cell's modulus a fifth too high. The moduli are Voigt's averages, an upper bound. Neighbours are counted within 1.32 times the cation's usual distance to its three nearest anions, and their means are over the cations. The mean bond length averages each kind of bond's median. The formation energy is from the elements' crystals and molecules, whose runs had their own cutoff and k-meshes, with no correction. The electrons' responses are plain r²SCAN's. The spectrum is of independent electrons on a finer mesh, with the empty bands raised by HSE06's shift. Tauc's line is fitted where α is 30,000 to 200,000 per cm, and no gap is given where it ends well below the cells' lowest transitions. The index is at 633 nm, from ε∞ in a finite field, with that spectrum's dispersion.", "check_against_measurements": {"summary": "Against measurements on dense films and bulk glasses of oxides and oxynitrides, this method's mean error, and its root-mean-square error in a change, were: density 1% low and 5% (45 cases); Young's modulus 18% low and 21% (29 cases); index 1% high and 3% (34 cases); dielectric constant κ 3% low and 37% (76 cases); Tauc gap 13% low and 23% (31 cases, and 1 with no value). Over amorphous materials of all sorts, they were 1% high and 2% for 50 bond lengths, and 1% high and 13% for 53 coordination numbers. No formation energy or thermal conductivity was compared.", "properties": {"density": {"bar": "met", "least_change_taken_as_resolved": "12%"}, "Young's modulus": {"bar": "missed, with an error in a change of 21% (23% among films), against a bar of 11% and 64% for predicting no change", "least_change_taken_as_resolved": "26%"}, "refractive index": {"bar": "missed, with an error in a change of 4.1% among films, against a bar of 3.5% and 19% for predicting no change", "least_change_taken_as_resolved": "7%"}, "dielectric constant κ": {"bar": "missed, with an error in a change of 37% (45% among films), against a bar of 15% and 90% for predicting no change", "least_change_taken_as_resolved": "57%"}, "Tauc gap": {"bar": "missed, with an error in a change of 23%, against a bar of 9% and 39% for predicting no change", "least_change_taken_as_resolved": "26%"}, "mean bond length": {"bar": "missed, with an error in a change of 2.7% among films, against a bar of 2% and 22% for predicting no change", "least_change_taken_as_resolved": "4%"}, "mean coordination number": {"bar": "missed, with an error in a change of 13% (15% among films), against a bar of 10% and 69% for predicting no change", "least_change_taken_as_resolved": "17%"}}}, "atoms_in_the_cell": {"Al": 20, "O": 63, "Si": 6, "Y": 14}, "density_g_per_cm3": 3.807, "youngs_modulus_gpa": 119.032, "mean_coordination": 5.05, "mean_bond_length_angstrom": 2.005, "formation_energy_ev_per_atom": -3.404, "static_dielectric_constant": 10.155, "refractive_index": 1.762, "tauc_gap_ev": 5.784, "bulk_modulus_gpa": 90.367, "shear_modulus_gpa": 46.48, "electronic_dielectric_constant": 3.044, "hse06_gap_between_levels_at_gamma_ev": 5.005, "failures": [], "structure_from_the_learned_potential": {"cubic_cell_side_angstrom": 10.911, "positions_angstrom": {"Al": [[10.016, 7.681, 5.914], [3.563, 1.907, 5.48], [0.18, 3.893, 1.854], [8.337, 0.545, 10.334], [3.172, 9.77, 10.253], [8.178, 4.92, 1.666], [10.542, 6.406, 9.044], [4.592, 6.493, 10.517], [7.08, 0.82, 7.585], [2.844, 4.407, 1.17], [2.393, 1.903, 2.604], [8.042, 3.197, 6.501], [7.141, 7.664, 2.458], [9.173, 0.027, 5.473], [10.104, 1.665, 8.138], [1.767, 0.665, 8.074], [6.23, 1.34, 4.454], [4.252, 10.384, 2.137], [7.005, 8.862, 5.495], [7.602, 6.543, 9.657]], "O": [[6.782, 2.352, 8.67], [0.665, 2.048, 7.326], [2.781, 0.836, 6.62], [4.388, 3.389, 5.917], [7.131, 4.667, 5.996], [9.214, 3.34, 5.216], [2.354, 2.356, 4.276], [5.691, 0.384, 2.652], [6.951, 5.483, 8.373], [7.57, 1.232, 0.781], [1.7, 9.653, 0.283], [6.791, 1.993, 6.181], [4.345, 5.711, 8.981], [6.239, 6.867, 10.679], [6.942, 4.133, 0.676], [10.73, 0.425, 4.826], [6.0, 2.83, 3.471], [7.294, 10.739, 9.124], [10.135, 10.191, 2.144], [4.667, 8.144, 7.871], [9.153, 3.205, 7.833], [6.482, 10.195, 6.689], [2.656, 0.175, 2.583], [1.925, 4.005, 10.666], [5.112, 8.519, 5.025], [0.603, 8.141, 5.082], [5.133, 5.928, 6.569], [7.859, 0.529, 4.422], [10.665, 4.316, 3.556], [8.382, 6.685, 1.663], [4.722, 0.675, 5.062], [9.017, 9.219, 5.934], [7.556, 8.738, 3.789], [3.587, 2.992, 1.878], [9.097, 5.688, 9.792], [9.614, 1.711, 9.888], [3.038, 10.292, 8.603], [1.326, 4.602, 5.868], [8.038, 8.179, 9.444], [0.574, 5.13, 8.409], [1.947, 1.6, 9.657], [5.779, 6.75, 3.143], [0.184, 10.869, 8.594], [0.279, 7.312, 10.414], [9.725, 6.117, 5.07], [2.721, 3.733, 8.106], [7.977, 4.805, 3.416], [2.613, 6.343, 7.21], [7.16, 8.974, 1.232], [3.829, 8.098, 10.453], [4.478, 10.51, 0.343], [8.91, 0.65, 7.161], [7.395, 7.352, 6.378], [3.452, 6.475, 4.125], [4.274, 2.914, 9.962], [0.843, 2.236, 1.799], [9.592, 4.069, 1.025], [1.49, 5.131, 2.022], [9.465, 10.129, 10.583], [3.92, 8.685, 2.639], [10.198, 7.503, 7.671], [3.773, 5.825, 0.938], [0.634, 7.803, 2.411]], "Si": [[9.279, 4.725, 4.35], [4.118, 6.677, 7.675], [1.758, 4.917, 7.387], [6.767, 5.997, 6.849], [2.682, 3.045, 9.642], [4.52, 7.647, 3.757]], "Y": [[0.44, 2.565, 5.284], [0.821, 9.769, 3.526], [8.429, 3.59, 9.904], [9.776, 8.265, 0.898], [5.401, 4.636, 4.391], [1.207, 6.178, 4.141], [6.128, 9.094, 10.244], [4.249, 9.987, 6.624], [2.012, 7.391, 0.839], [5.135, 3.66, 8.036], [9.368, 9.455, 8.326], [0.395, 0.473, 0.142], [7.905, 10.645, 2.428], [5.695, 2.36, 1.23]]}}, "structure_relaxed_by_dft": {"cubic_cell_side_angstrom": 10.89, "positions_angstrom": {"Al": [[9.946, 7.659, 5.903], [3.599, 1.939, 5.515], [0.144, 3.871, 1.911], [8.309, 0.562, 10.286], [3.092, 9.669, 10.229], [8.14, 4.912, 1.663], [10.548, 6.43, 9.033], [4.6, 6.44, 10.555], [7.068, 0.798, 7.478], [2.832, 4.372, 1.23], [2.367, 1.87, 2.664], [7.972, 3.125, 6.655], [7.093, 7.66, 2.402], [9.15, 0.033, 5.422], [10.161, 1.646, 8.125], [1.837, 0.66, 8.111], [6.188, 1.295, 4.383], [4.214, 10.355, 2.097], [6.994, 8.834, 5.441], [7.576, 6.582, 9.632]], "O": [[6.947, 2.525, 8.386], [0.757, 1.937, 7.258], [3.145, 1.046, 6.943], [4.404, 3.456, 5.824], [7.102, 4.614, 6.04], [9.098, 3.299, 5.259], [2.303, 2.246, 4.361], [5.662, 0.369, 2.596], [6.967, 5.502, 8.366], [7.538, 1.257, 0.745], [1.648, 9.595, 0.323], [6.739, 1.928, 6.079], [4.368, 5.689, 8.999], [6.235, 6.877, 10.688], [6.928, 4.141, 0.635], [10.714, 0.423, 4.792], [6.007, 2.798, 3.401], [7.195, 10.84, 9.083], [10.12, 10.195, 2.099], [4.741, 8.153, 7.937], [9.317, 3.233, 7.81], [6.486, 10.148, 6.644], [2.623, 0.15, 2.566], [1.993, 4.006, 10.654], [5.096, 8.5, 5.013], [0.558, 8.122, 5.077], [5.13, 5.947, 6.587], [7.834, 0.493, 4.362], [10.575, 4.289, 3.593], [8.361, 6.672, 1.666], [4.65, 0.643, 4.976], [8.983, 9.21, 5.901], [7.533, 8.721, 3.734], [3.561, 2.95, 1.928], [9.091, 5.769, 9.804], [9.602, 1.709, 9.863], [2.914, 10.116, 8.564], [1.329, 4.606, 5.884], [7.911, 8.215, 9.27], [0.6, 5.143, 8.433], [1.984, 1.588, 9.685], [5.746, 6.744, 3.119], [0.199, 10.867, 8.613], [0.304, 7.309, 10.408], [9.66, 6.084, 5.096], [2.736, 3.743, 8.102], [7.902, 4.8, 3.422], [2.634, 6.368, 7.246], [7.126, 8.963, 1.172], [3.768, 8.013, 10.453], [4.408, 10.452, 0.298], [8.91, 0.681, 7.112], [7.405, 7.309, 6.28], [3.385, 6.5, 4.111], [4.344, 2.876, 9.911], [0.821, 2.228, 1.854], [9.566, 4.068, 1.036], [1.462, 5.094, 2.059], [9.393, 10.092, 10.538], [3.895, 8.666, 2.616], [10.178, 7.507, 7.658], [3.793, 5.769, 1.007], [0.587, 7.765, 2.423]], "Si": [[9.181, 4.684, 4.403], [4.146, 6.693, 7.718], [1.779, 4.937, 7.399], [6.769, 5.989, 6.837], [2.737, 3.031, 9.633], [4.484, 7.634, 3.746]], "Y": [[0.371, 2.593, 5.293], [0.807, 9.745, 3.5], [8.496, 3.642, 9.851], [9.78, 8.241, 0.915], [5.496, 4.62, 4.319], [1.167, 6.171, 4.169], [6.058, 9.096, 10.142], [4.274, 9.975, 6.634], [2.012, 7.329, 0.894], [5.112, 3.683, 7.931], [9.369, 9.458, 8.29], [0.375, 0.453, 0.182], [7.875, 10.628, 2.362], [5.67, 2.359, 1.189]]}}, "run_times": ["melt and quench on the learned potential PET-MAD-S 1.6 (with VASP's single points, to correct its pressure), 6 runs (98 to 103 atoms): 3,761 to 7,733 s each on 4 vCPUs (AMD EPYC, Intel Xeon).", "r²SCAN+rVV10 relaxation in VASP, 6 runs (98 to 103 atoms): 472 to 958 s each on 16 vCPUs (AMD EPYC).", "r²SCAN response to a field in VASP, 4 runs (98 to 103 atoms): 957 to 2,070 s each on 16 vCPUs (AMD EPYC, Intel Xeon).", "r²SCAN+rVV10 force constants in VASP, 4 runs (98 to 103 atoms): 652 to 3,336 s each on 16 vCPUs (AMD EPYC, Intel Xeon).", "r²SCAN+rVV10 elastic constants in VASP, 6 runs (98 to 103 atoms): 709 to 3,607 s each on 16 vCPUs (AMD EPYC, Intel Xeon).", "HSE06 levels in VASP, 4 runs (98 to 103 atoms): 112 to 262 s each on 16 vCPUs (AMD EPYC, Intel Xeon).", "r²SCAN optical spectrum in VASP, 4 runs (98 to 103 atoms): 795 to 1,215 s each on 16 vCPUs (AMD EPYC)."]}